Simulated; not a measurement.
{"formula": "Rb2UHfS6", "space_group": "R-3m", "property": "electric field gradients and quadrupole couplings", "method": {"name": "r²SCAN+rVV10", "program": "dft", "known_error": "In our tests on 74 crystals, 83 quadrupole couplings of various elements lay typically 10% from the measured ones, and within 25% four times in five, though small ones can be far off."}, "notes": ["The gradients are for atoms at rest. Vzz is the tensor's principal value of largest size. A coupling is the size of eQVzz/h, for the isotope's tabulated quadrupole moment Q (Stone, IAEA, INDC(NDS)-0833, 2021). A site's number counts its element's sites in the structure's order.", "Spin–orbit coupling is left out, which can move the gradients at and beside U and Hf. In our tests it moved some heavy elements' by next to nothing, and Bi's in Bi₂Se₃ by over half.", "The remaining notes are on the crystal's structure and ground state.", "The ground state's two gaps alone don't show whether spin–orbit coupling has inverted the bands.", "With spin–orbit coupling a gap in r²SCAN+rVV10 is usually too narrow, unless the bands are inverted, so it needn't be nearer the real one than the gap without."], "caution": "The crystal's structure or ground state is in some doubt; see the notes after the results.", "structure": {"cell": {"a": 7.196, "c": 36.531}, "sites": [["Rb", "6c", 0, 0, 0.1256], ["Rb", "6c", 0, 0, 0.2885], ["U", "3a", 0, 0, 0], ["U", "3b", 0, 0, 0.5], ["Hf", "6c", 0, 0, 0.4099], ["S", "18h", 0.1574, 0.8426, 0.4554], ["S", "18h", 0.1647, 0.8353, 0.0404]], "relaxed_in": "r²SCAN+rVV10", "starting_structure": "a calculated one from the Alexandria database"}, "values": {"sites": {"Rb1": {"Vzz_1e21_V_per_m2": 1.87, "asymmetry": 0.0, "Vzz_axis": "along c", "isotope": "87Rb", "quadrupole_coupling_size_MHz": 6.03, "highest_NQR_line_MHz": 3.02}, "Rb2": {"Vzz_1e21_V_per_m2": 0.59, "asymmetry": 0.0, "Vzz_axis": "along c", "isotope": "87Rb", "quadrupole_coupling_size_MHz": 1.91, "highest_NQR_line_MHz": 0.956}, "U1": {"Vzz_1e21_V_per_m2": null}, "U2": {"Vzz_1e21_V_per_m2": null}, "Hf": {"Vzz_1e21_V_per_m2": -5.09, "asymmetry": 0.0, "isotope": "177Hf", "quadrupole_coupling_size_MHz": 414, "highest_NQR_line_MHz": 88.8}, "S1": {"Vzz_1e21_V_per_m2": 2.41, "asymmetry": 0.43, "isotope": "33S", "quadrupole_coupling_size_MHz": 4.04, "highest_NQR_line_MHz": 2.08}, "S2": {"Vzz_1e21_V_per_m2": 0.61, "asymmetry": 0.28, "isotope": "33S", "quadrupole_coupling_size_MHz": 1.03, "highest_NQR_line_MHz": 0.521}}}, "ground_state": {"method": "r²SCAN+rVV10", "program": "dft", "energy_above_hull_meV_per_atom": 43, "magnetic_order": "none"}, "notes_on_the_results": {"notes": ["In 10²¹ V/m², Vzz comes out as −2.71 (asymmetry 0.00) at U1 and −44.4 (asymmetry 0.00) at U2. That isn't given as a value, since the f shell may be partly filled, and this calculation can't be relied on for which of its orbitals are filled.", "The remaining notes are on the crystal's structure and ground state.", "In r²SCAN+rVV10, a gap as narrow as this crystal's is often half the real one, or less."]}, "run_times": {"this_property": ["r²SCAN+rVV10 single point with electric field gradients (20 atoms, 81 k-points): 16 s on 16 vCPUs (AMD EPYC)."]}}